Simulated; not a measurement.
{"formula": "Y2ScNiCu2Al3", "space_group": "Amm2", "property": "Bader charges", "method": {"name": "r²SCAN, with Bader's analysis of the density", "program": "our DFT code", "known_error": "In our tests on over 100 crystals, our DFT code's and VASP's mean charges of an element differed by 0.01 e in the median, and by about 0.3 e at most, in perchlorates, where our DFT code's match a calculation with all the electrons."}, "notes": ["A Bader charge is not an oxidation state: in a salt it's usually smaller, and in an alloy it also counts how the atoms share the space.", "Our own script averages the atoms' charges, and gives any maximum of the density on a bond between two like atoms of a non-metal or metalloid to those atoms.", "Electrons between the atoms, as in an electride, count as an atom's unless the density has a maximum there."], "structure": {"cell": {"a": 3.808, "b": 12.179, "c": 6.968}, "sites": [["Y", "4d", 0, 0.2066, 0], ["Sc", "2a", 0, 0, 0.3848], ["Ni", "2a", 0, 0, 0.7842], ["Cu", "4e", 0.5, 0.158, 0.2961], ["Al", "2b", 0.5, 0, 0.031], ["Al", "4e", 0.5, 0.1139, 0.6703]], "relaxed_in": "r²SCAN", "starting_structure": "a calculated one from the Open Quantum Materials Database"}, "values": {"mean_charges_e": {"Y": 1.58, "Sc": 1.54, "Ni": -2.8, "Cu": -1.73, "Al": 0.52}, "mean_basin_volumes_Å3": {"Y": 15.6, "Sc": 11.8, "Ni": 25.7, "Cu": 23.7, "Al": 15.1}}, "ground_state": {"method": "r²SCAN", "program": "our DFT code", "energy_above_hull_meV_per_atom": 16, "magnetic_order": "none"}, "run_times": {"this_property": ["Our DFT code, r²SCAN single point with Bader charges (9 atoms, 540 k-points): 48 s on 4 vCPUs (AMD EPYC)."]}}